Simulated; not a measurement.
{"formula": "C3H8S2", "space_group": "P2_1/c", "property": "electric field gradients and quadrupole couplings", "method": {"name": "r²SCAN+rVV10", "program": "dft", "known_error": "In our tests on 74 crystals, 83 quadrupole couplings of various elements lay typically 10% from the measured ones, and within 25% four times in five, though small ones can be far off."}, "notes": ["The gradients are for atoms at rest. Vzz is the tensor's principal value of largest size. A coupling is the size of eQVzz/h, for the isotope's tabulated quadrupole moment Q (Stone, IAEA, INDC(NDS)-0833, 2021). A site's number counts its element's sites in the structure's order.", "Our tests had no ²H. Where water or a CH₃, NH₃ or NH₄ group turns, a measured coupling is an average, and can be far smaller.", "The remaining notes are on the crystal's structure and ground state.", "In a crystal of molecules, the gap in r²SCAN+rVV10 was typically 35 to 45% narrower than by G₀W₀ in our tests."], "caution": "Some of these results are doubtful; see the notes after them.", "structure": {"cell": {"a": 6.812, "b": 10.389, "c": 7.793, "beta": 108.54}, "sites": [["C", "4e", 0.0824, 0.2153, 0.2195], ["C", "4e", 0.2264, 0.6084, 0.9334], ["C", "4e", 0.4098, 0.5631, 0.6689], ["H", "4e", 0.0355, 0.6648, 0.2386], ["H", "4e", 0.0816, 0.1807, 0.087], ["H", "4e", 0.2333, 0.1976, 0.3197], ["H", "4e", 0.2395, 0.6617, 0.0576], ["H", "4e", 0.2616, 0.5074, 0.9689], ["H", "4e", 0.2502, 0.5539, 0.5799], ["H", "4e", 0.4706, 0.0308, 0.2235], ["H", "4e", 0.4953, 0.1018, 0.9082], ["S", "4e", 0.0374, 0.1137, 0.7159], ["S", "4e", 0.4221, 0.676, 0.8475]], "relaxed_in": "r²SCAN+rVV10", "starting_structure": "a calculated one from the Materials Project"}, "values": {"sites": {"C1": {"Vzz_1e21_V_per_m2": 2.5, "asymmetry": 0.07}, "C2": {"Vzz_1e21_V_per_m2": 2.57, "asymmetry": 0.93}, "C3": {"Vzz_1e21_V_per_m2": 2.5, "asymmetry": 0.11}, "H1": {"Vzz_1e21_V_per_m2": 2.77, "asymmetry": 0.03, "isotope": "2H", "quadrupole_coupling_size_MHz": 0.191, "highest_NQR_line_MHz": 0.145}, "H2": {"Vzz_1e21_V_per_m2": 2.72, "asymmetry": 0.03, "isotope": "2H", "quadrupole_coupling_size_MHz": 0.188, "highest_NQR_line_MHz": 0.142}, "H3": {"Vzz_1e21_V_per_m2": 2.75, "asymmetry": 0.05, "isotope": "2H", "quadrupole_coupling_size_MHz": 0.19, "highest_NQR_line_MHz": 0.145}, "H4": {"Vzz_1e21_V_per_m2": 2.64, "asymmetry": 0.04, "isotope": "2H", "quadrupole_coupling_size_MHz": 0.182, "highest_NQR_line_MHz": 0.139}, "H5": {"Vzz_1e21_V_per_m2": 2.67, "asymmetry": 0.04, "isotope": "2H", "quadrupole_coupling_size_MHz": 0.184, "highest_NQR_line_MHz": 0.14}, "H6": {"Vzz_1e21_V_per_m2": 2.73, "asymmetry": 0.02, "isotope": "2H", "quadrupole_coupling_size_MHz": 0.189, "highest_NQR_line_MHz": 0.143}, "H7": {"Vzz_1e21_V_per_m2": 2.77, "asymmetry": 0.03, "isotope": "2H", "quadrupole_coupling_size_MHz": 0.191, "highest_NQR_line_MHz": 0.145}, "H8": {"Vzz_1e21_V_per_m2": 2.82, "asymmetry": 0.04, "isotope": "2H", "quadrupole_coupling_size_MHz": 0.195, "highest_NQR_line_MHz": 0.148}, "S1": {"Vzz_1e21_V_per_m2": -26.0, "asymmetry": 0.63, "Vzz_axis": "at 88° to its shortest bond (to C)", "isotope": "33S", "quadrupole_coupling_size_MHz": 43.6, "highest_NQR_line_MHz": 23.2}, "S2": {"Vzz_1e21_V_per_m2": -25.4, "asymmetry": 0.63, "Vzz_axis": "at 90° to its shortest bond (to C)", "isotope": "33S", "quadrupole_coupling_size_MHz": 42.5, "highest_NQR_line_MHz": 22.6}}}, "ground_state": {"method": "r²SCAN+rVV10", "program": "dft", "energy_above_hull_meV_per_atom": 65, "magnetic_order": "none"}, "notes_on_the_results": {"notes": ["By Löwdin's projections, S1's p orbital along the axis of Vzz holds 1.89 electrons, and the two across it 1.15 each on average; S2's p orbital along the axis of Vzz holds 1.88 electrons, and the two across it 1.15 each on average. These counts move charge from anions to cations, so they compare only between sites with like neighbours, and to about 0.03 electron. In our tests such counts followed large changes of a gradient, but not always those of about 10%.", "Where the asymmetry is near 1, Vzz's sign and axis say little."]}, "run_times": {"this_property": ["r²SCAN+rVV10 single point with electric field gradients (52 atoms, 90 k-points): 14 s on 16 vCPUs (AMD EPYC).", "r²SCAN+rVV10 single point (52 atoms, 90 k-points): 21 s on 16 vCPUs (AMD EPYC).", "Together these used 9.3 vCPU-minutes."]}}